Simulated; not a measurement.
{"material": "amorphous MgO on In₂AsP", "family": "amorphous insulators on silicon, germanium and other cubic channels", "design": {"channel": "In2AsP", "host": "Mg", "guest": null, "share": 0.4, "nitrogen": 0}, "what": "band alignment of amorphous MgO and In₂AsP(001), as the mean of 10 stacks", "method": "A stack is periodic, with two abrupt interfaces on In₂AsP(001), and has no native oxide, interlayer, hydrogen or fixed charge. Both of the channel's faces end in In. The insulator has just enough extra anions to take the electrons of the faces' cut bonds. The channel is an unstrained, ordered cell of eight atoms, and not a random alloy. The insulator was melted and quenched between the faces by the learned potential PET-MAD, with every mass set to 25 u, under restraints that keep the channel whole, its back bonds free of anions, the anions apart and the film unpolarised. Then r²SCAN relaxed it for up to about eight steps at one k-point, with the channel's inner planes held, and lined up the two sides by the potentials at their atoms. The insulator's edges are medians over 6 cells of the glass alone, which PET-MAD quenched and r²SCAN relaxed. They are from PBE0 with 1/ε∞ of exact exchange, in one snapshot of PET-MAD's zero-point and 300 K vibrations. The channel's edges are HSE06's at r²SCAN's lattice, with the valence edge raised as spin–orbit coupling raises r²SCAN's. The code is our DFT code, but for the channel's lattice and spin–orbit shift and the glass's ε∞, which are VASP's. The optical permittivity is from r²SCAN in VASP.", "check_against_measurements": {"summary": "This method failed its check, against internal photoemission from one group on 12 channels and photoemission from seven groups on silicon. Between channels, a change in the insulator's conduction edge over the channel's valence edge was 0.68 eV off (root mean square), where 0.5 was allowed and predicting no change gives 0.70. A change of insulator was 0.69 eV off for electrons, against 0.64, and 0.87 for holes, against 0.92. Without silica, both were about twice as far off as predicting no change. Against internal photoemission, the conduction edges of insulators other than silica lay 0.5 eV too low on silicon, on average, and 0.5 eV too high on germanium. Barriers for holes were 0.7 eV too high on average, and Al₂O₃'s and HfO₂'s on silicon 0.9 to 2.3 eV too high. Nine of the alloy channels weren't compared, SiGe among them. The channel's gap, which the barrier for electrons subtracts, is unchecked, as are the density, the permittivity and the bonds.", "properties": {}}, "caveats": ["The potential feels no long-range field, and it sets where the ions near the interface end up, and so the interface's dipole. Melting eight pairs again in r²SCAN moved their mean barriers by up to 0.7 eV, and the standard errors leave that out.", "A stack has a gap if r²SCAN gives it over 0.3 eV at its one k-point. The others are averaged in, and the mean is unsound if they are the majority.", "By our own rule, a cell is partly crystallised if its cations' strongest Bragg peak is over half a perfect crystal's. Glassy ones have 0.15 to 0.4 of it, and some lie between.", "The hybrid's gaps of these glasses can miss those of real films by about 2 eV either way. Silica's is 9.9 eV against a measured 8.9 (Afanas'ev and Stesmans, 2000)."], "percent_of_stacks_with_a_gap": 100.0, "channel_gap_ev": 0.743, "values": {"electron_barrier_ev": 2.542, "hole_barrier_ev": 2.375, "insulator_gap_ev": 5.66, "density_g_cm3": 2.906, "optical_permittivity": 2.899}, "standard_errors_of_sampling": {"electron_barrier_ev": 0.091, "hole_barrier_ev": 0.082, "insulator_gap_ev": 0.04, "density_g_cm3": 0.02, "optical_permittivity": 0.012}, "standard_deviation_between_stacks_ev": 0.228, "with_the_glass_edges_from": {"r2scan": {"electron_barrier_ev": 1.943, "hole_barrier_ev": 0.688}, "hse06": {"electron_barrier_ev": 2.07, "hole_barrier_ev": 1.501}, "dielectric_dependent_pbe0_at_rest": {"electron_barrier_ev": 2.661, "hole_barrier_ev": 2.542}}, "partly_crystallised_but_counted_with_the_rest": {"stacks": "0 of 10", "cells_of_the_glass": "0 of 6"}, "definitions": "The barrier for holes is the channel's valence edge less the insulator's, and that for electrons is the insulator's conduction edge less the channel's. By our own rule, the glass's valence edge passes over one filled level for every 20 anions, which in oxides usually puts it 0.2 to 0.7 eV under the highest, and with nitrogen can put it further. Its conduction edge passes over up to as many empty levels that are spread over fewer than ten atoms.", "run_times": ["r²SCAN and HSE06 on the channel's crystal in our DFT code (8 atoms): 118 s on 16 vCPUs (AMD EPYC).", "melt, quench and vibrations of the glass with PET-MAD, 6 runs (132 atoms): 2,167 to 2,276 s each on 4 vCPUs (AMD EPYC).", "r²SCAN relaxation of the glass in our DFT code, 6 runs (132 atoms): 111 to 925 s each on 16 vCPUs (AMD EPYC, Intel Xeon).", "levels of the glass in our DFT code, once with HSE06 and twice with dielectric-dependent PBE0, 6 runs (132 atoms): 323 to 548 s each on 16 vCPUs (AMD EPYC).", "melt and quench of the insulator on the channel with PET-MAD, 10 runs (290 atoms): 1,223 to 3,472 s each on 16 vCPUs (AMD EPYC).", "r²SCAN relaxation of the stack in our DFT code, 10 runs (290 atoms): 247 to 987 s each on 16 vCPUs (AMD EPYC, Intel Xeon)."]}